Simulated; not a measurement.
{"formula": "Rb2AgNbS4", "space_group": "Fddd", "property": "point defect", "of": {"defect": "interstitial H"}, "method": {"name": "r²SCAN+rVV10 supercell at one k-point, searched from several starting structures in PBEsol, corrected for its size, and set against HSE06's band edges", "program": "VASP 6.6.1, with our DFT code for the band edges and the permittivity, and pydefect 0.10.1 for the correction"}, "notes": ["Charges from +1 to −1 were calculated, in a supercell of 48 atoms whose images lie 11.1 Å apart. There, at one mean-value k-point, away from Γ, VASP relaxed eleven defect structures with PBEsol, and then, with r²SCAN+rVV10, the best at each charge that the defect held. A relaxation stops, often at its first step in the second functional, once it is predicted to gain under 4 meV more in the first or 8 meV in the second, and that gain is counted. One that runs out of steps may have up to 50 meV left. The size correction (after Kumagai and Oba) uses a static permittivity of 5.6 to 7.9 by axis.", "H₂ is taken as no richer than at 1000 K and 1 bar, and all else is at 0 K. Steam and hydrogen's other gaseous compounds are counted only as solids at 0 K, so in a crystal that hydrogen reduces easily the true formation energy is higher.", "Only its likeliest places were calculated, so a lower one may have been missed. Only the nearest neighbours are listed, so longer bonds may be left out. HSE06 often makes so wide a gap too narrow, by a few tenths of an eV or, in the widest, by over 2 eV, so levels may lie further from one edge or both than is given, and one just inside the true gap may be missed. The edges' error also passes into the formation energies of charged states, and of those with a shallow or localised carrier.", "The remaining notes are on the crystal's structure and ground state.", "r²SCAN+rVV10 puts Cu's and Ag's filled d levels too high, so such a compound's gap is typically 0.6 to 1.1 eV too narrow, and can close."], "values": {"host_band_gap_eV": 3.13, "stable_charges": [1, 0, -1], "transition_levels": [{"charges": "+1/0", "above_valence_band_eV": 1.82, "below_conduction_band_eV": 1.31}, {"charges": "0/-1", "above_valence_band_eV": 2.08, "below_conduction_band_eV": 1.05}], "formation_energy_with_fermi_level_at_valence_band_top_eV": {"+1": 0.24, "0": 2.06, "-1": 4.14}, "formation_energy_with_fermi_level_in_mid_gap_eV": 1.81, "growth_for_these_energies": {"favours_the_defect": "most", "chemical_potentials_from_elements_at_0_K_eV": {"H": -0.71}, "in_equilibrium_with": ["H₂ gas at 1000 K and 1 bar"]}, "unpaired_electrons": {"+1": 0, "0": 1, "-1": 0}, "capture_of_a_carrier": {"charge_before": 0, "captures": "hole", "zero_phonon_line_eV": 1.82, "relaxation_energy_eV": 0.44, "mean_phonon_energy_meV": 40, "huang_rhys_factor": 11.1, "classical_barrier_to_nonradiative_capture_eV": 1.07, "emission_peak_if_radiative_eV": 1.37, "emission_width_at_300_K_eV": 0.39}}, "structure": {"origin_choice": 2, "cell": {"a": 5.906, "b": 13.459, "c": 23.266}, "sites": [["Rb", "16g", 0.125, 0.125, 0.4443], ["Ag", "8a", 0.125, 0.125, 0.125], ["Nb", "8b", 0.125, 0.125, 0.625], ["S", "32h", 0.0917, 0.2737, 0.9322]], "relaxed_in": "r²SCAN+rVV10", "starting_structure": "a measured one from the Crystallography Open Database"}, "ground_state": {"method": "r²SCAN+rVV10", "program": "our DFT code", "energy_above_hull_meV_per_atom": 0, "magnetic_order": "none"}, "notes_on_the_results": {"notes": ["Aligned by the mean electrostatic potential, HSE06's valence-band top lies 0.38 eV below r²SCAN+rVV10's, and its conduction-band bottom 0.31 eV above r²SCAN+rVV10's, whose gap is 2.45 eV with the supercell's settings. Unless it is said below, a deep level stays put while those edges move, so its depth changes by that edge's shift.", "At a charge of +1, it has 1 S at 1.37 Å. At a charge of 0, with one unpaired electron and 75% of the atoms' spin on one Nb, it has 1 S at 1.39 Å. At a charge of −1, it has 1 Nb at 1.81 Å and 1 Rb at 2.64 Å.", "At a charge of 0 the defect can capture a hole from the valence-band top, which frees 1.82 eV. The atoms then move, by 3.8 amu^½ Å in mass-weighted distance, and give 0.44 eV to phonons, so the emission peaks at 1.37 eV. Of that relaxation, 0.15 eV is the correction for the cell's size, mostly for the ions' polarisation beyond it. The motion and its forces are only those within the cell. By the forces that set off that motion, the phonons' mean energy is 40 meV, and so the Huang–Rhys factor is 11. That makes the band 0.31 eV wide at half its height in the cold, and 0.39 eV at 300 K. The two states' parabolas cross 1.1 eV up, which is the classical barrier to capture without light. Any error in HSE06's gap passes into these energies. Stiff modes rule the phonons' mean energy, so the Huang–Rhys factor is a lower bound. In our tests in GaN, this method's emission peaks were 0.15 to 0.9 eV too low."], "on_the_method": {"known_error": "This sort of defect wasn't checked systematically, but donors' levels deeper than 0.1 eV were 0.4 eV from measured ones on average, and anion vacancies' 0.6 eV; formation energies were 0.5 eV off for Schottky and Frenkel pairs, nearly all in halides, and a like calculation of neutral oxygen vacancies was 0.8 eV off."}}, "run_times": {"this_property": ["Our DFT code, r²SCAN single point, 2 runs (16 atoms): 11 s (20 k-points) and 24 s (120 k-points) on 4 vCPUs (AMD EPYC).", "Our DFT code, r²SCAN single point with band energies (16 atoms, 20 k-points, bands at 64 k-points): 11 s on 16 vCPUs (AMD EPYC).", "Our DFT code, r²SCAN single point with band energies (16 atoms, 20 k-points, bands at 20 k-points): 22 s on 4 vCPUs (AMD EPYC).", "Our DFT code, HSE06 single point with band energies (16 atoms, 24 k-points, bands at 2 k-points): 3.4 min on 16 vCPUs (AMD EPYC).", "Our DFT code, r²SCAN single point with band energies (16 atoms, 75 k-points, bands at 4 k-points): 19 s on 4 vCPUs (AMD EPYC).", "Our DFT code, r²SCAN DFPT Γ-point phonons, permittivity and Born charges with their ground state (16 atoms, 40 k-points, further k-points of its own for the field's response): 55 s on 16 vCPUs (AMD EPYC).", "pydefect, finite-size charge corrections, 13 runs: 2 to 3 s each on 4 vCPUs (AMD EPYC), summing to 33 s.", "Its runs, timed or not, include those on the perfect crystal, and any on an element, but not those behind its hull of competing phases."]}}